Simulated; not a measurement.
{"formula": "In(SeO3)(OH)", "space_group": "P-1", "property": "point defect", "of": {"defect": "Zn on In's site", "site": ["In", "2i", 0.308, 0.6853, 0.4862]}, "method": {"name": "HSE06 supercell at one k-point, with the atoms held where r²SCAN left them after a search in PBEsol, and corrected for its size", "program": "VASP 6.6.1, with our DFT code for the band gap and the permittivities, and pydefect 0.10.1 for the correction", "known_error": "Only two deep acceptors' levels were checked, which were 0.06 and 0.13 eV deeper than measured; it binds localised holes less deeply than our study in r²SCAN, by up to 2 eV in the widest gaps."}, "notes": ["No charge more negative than −1 was calculated, so any level at which this Zn takes electrons into its own s shell is missing. This Zn has no valence electron left to give once the defect's charge is −1, so at +1 the further holes are on the host's atoms. Only the nearest neighbours are listed, so longer bonds may be left out.", "The remaining notes are on the crystal's structure and ground state.", "The gap in r²SCAN is typically 20 to 30% too narrow, by our tests."], "caution": "Some of these results are doubtful; see the notes after them.", "structure": {"cell": {"a": 5.686, "b": 8.051, "c": 8.171, "alpha": 87.96, "beta": 79.69, "gamma": 83.1}, "sites": [["In", "2i", 0.1075, 0.0211, 0.1857], ["In", "2i", 0.308, 0.6853, 0.4862], ["H", "2i", 0.1564, 0.2393, 0.3918], ["H", "2i", 0.4873, 0.0792, 0.6972], ["Se", "2i", 0.102, 0.3596, 0.765], ["Se", "2i", 0.4285, 0.7297, 0.8817], ["O", "2i", 0.0082, 0.2146, 0.3598], ["O", "2i", 0.1432, 0.1565, 0.7074], ["O", "2i", 0.151, 0.5647, 0.3056], ["O", "2i", 0.1677, 0.8656, 0.959], ["O", "2i", 0.3269, 0.4367, 0.615], ["O", "2i", 0.3549, 0.8826, 0.3148], ["O", "2i", 0.36, 0.1806, 0.0469], ["O", "2i", 0.4737, 0.7852, 0.678]], "relaxed_in": "r²SCAN", "starting_structure": "a calculated one from the Materials Project"}, "values": {"host_band_gap_eV": 5.17, "stable_charges": [2, 1, -1], "further_charges_may_be_stable": true, "transition_levels": [{"charges": "+2/+1", "above_valence_band_eV": 0.48, "below_conduction_band_eV": 4.69}, {"charges": "+1/-1", "above_valence_band_eV": 1.1, "below_conduction_band_eV": 4.07}]}, "ground_state": {"method": "r²SCAN", "program": "our DFT code", "energy_above_hull_meV_per_atom": 0, "magnetic_order": "none"}, "notes_on_the_results": {"notes": ["Charges from +3 to −1 were calculated, in a supercell of 84 atoms whose images lie 10.4 Å apart. There, at one mean-value k-point, away from Γ, VASP relaxed 19 defect structures with PBEsol, and then, with r²SCAN, the best at each charge that the defect held. A relaxation stops, often at its first step in the second functional, once it is predicted to gain under 4 meV more in the first or 8 meV in the second, and that gain is counted. One that runs out of steps may have up to 50 meV left. The size correction (after Kumagai and Oba) uses a static permittivity of 6.8 to 9.3 by axis. Of two sites it is on the one that is lowest at a charge of −1, by 0.03 eV in PBEsol. Its other charges were started only there, and on another site its levels may differ.", "VASP then ran HSE06 on four of the defect's structures and on the perfect cell, with the atoms held. Those are the states that were stable in r²SCAN or might become so, and the hybrid hasn't tested any other charge. The valence-band top is the perfect cell's highest level, moved by r²SCAN's step from its k-point to the true top, and the gap of 5.2 eV is HSE06's by our DFT code.", "As the Fermi level rises through the gap, the defect's charge goes from +2 to +1, then −1. (+2/+1) lies 0.48 eV above the valence-band top and 4.69 eV below the conduction-band bottom. (+1/−1) lies 1.10 eV above the valence-band top and 4.07 eV below the conduction-band bottom. It takes more than one electron at once (negative U), and there the charge 0 lies 0.46 eV higher.", "Counting from the valence-band top, the study from r²SCAN's energies, in the same gap, has (+2/0) unsettled at 0.43 eV; (0/−1) at 1.63 eV. That study's energy at a charge of 0 isn't plain r²SCAN's, whose self-interaction tends to spread a carrier. The trapped hole's energy is taken from its orbital, as calculated in the same structure without that carrier.", "At a charge of −1, it has 6 O at 1.98 to 2.26 Å, where In had 6 O at 2.09 to 2.23 Å. At a charge of +1, it has 5 O at 1.96 to 2.15 Å, where In had 6 O at 2.09 to 2.23 Å (of which 1 O is now 2.55 Å away), and lies 0.4 Å off the site, and one H atom has moved 1.4 Å away from the defect's site, and two O have formed a bond of 1.47 Å. At a charge of +2, with one unpaired electron and 95% of the atoms' spin on two O, it has 4 O at 1.92 to 2.10 Å, where In had 6 O at 2.09 to 2.23 Å (of which 2 O are now 2.58 to 2.69 Å away), and lies 0.8 Å off the site, and one H atom has moved 1.4 Å away from the defect's site, and two O have formed a bond of 1.29 Å.", "At a charge of +2, HSE06 leaves a force of 0.8 eV/Å, net of any in the perfect cell, on an atom, so that state might gain up to some tenths of an eV by relaxing. With self-interaction taken out, the study in r²SCAN traps a hole 1.63 eV from the valence-band top, at a charge of 0. Methods can differ by half an eV or more on such a carrier, even on one structure.", "In the study in r²SCAN, the last hole at a charge of +2 is bound hardly more deeply, if at all, than one that traps itself in the perfect crystal, which gains 0.75 eV with its self-interaction avoided. So it may belong or pass to the host, and that charge may not be stable. HSE06 often makes so wide a gap too narrow, by a few tenths of an eV or, in the widest, by over 2 eV, so levels may lie further from one edge or both than is given, and one just inside the true gap may be missed.", "The remaining notes are on the crystal's structure and ground state.", "Learned potentials relaxed some other structures of this formula and put them higher, and DFT didn't calculate them, so one may still be lower."]}, "run_times": {"this_property": ["Our DFT code, r²SCAN single point (28 atoms, 32 k-points): 9 s on 16 vCPUs (AMD EPYC).", "Our DFT code, HSE06 single point (28 atoms, 18 k-points): 1.7 min on 16 vCPUs (AMD EPYC).", "Our DFT code, r²SCAN single point with band energies (28 atoms, 60 k-points, bands at 4 k-points): 10 s on 16 vCPUs (AMD EPYC).", "Our DFT code, r²SCAN DFPT Γ-point phonons, permittivity and Born charges with their ground state (28 atoms, 32 k-points, further k-points of its own for the field's response): 90 s on 16 vCPUs (AMD EPYC).", "pydefect, finite-size charge corrections, 32 runs: 1 to 3 s each on 4 vCPUs, summing to 80 s.", "Its runs, timed or not, include those on the perfect crystal, and the semilocal search for the defect's structures."]}}